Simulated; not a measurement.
{"material": "Zn(0001) on Co-ended CoSi(111) (FeSi structure)", "family": "metal films on silicides and a germanide", "design": {"metal": "Zn(0001)", "substrate": "CoSi(111):Co"}, "interface": "Zn(0001) on Co-ended CoSi(111) (FeSi structure)", "metal_structure": "hcp", "model": "A clean film on a clean face, at 0 K. It is strained to a common cell with at least six of its atoms to a layer, and never to a smaller one or a multiple of that, even where the two lattices match, so it usually meets the face at many different sites. The work of adhesion is the work to part them, or twice the metal's surface energy if that is less. The contact angle follows from it by the Young–Dupré equation.", "method": "r²SCAN+rVV10 with PAW at 450 eV, in the DFT code. The learned potential PET-MAD searched for the face's reconstruction and the film's placing, and DFT relaxed the lowest that it found, with the ceramic's lower half held and the film's outer layers rigid. There is no dipole correction. Each material's crystal and surface energy, and an insulator's band edges, were calculated once beforehand, and aren't among this design's timed runs.", "check_against_measurements": {"summary": "No measurement of wetting was found for these crystals, so the values are unchecked. On insulating oxides and halides, the same method's changes were 0.73 J/m² off, against 0.84 for predicting none.", "properties": {}}, "warnings": ["This face's ending names its highest atoms, or an ionic crystal's highest cation, which needn't make up its whole outer plane."], "caution": "Some of these results are doubtful; see the notes after them.", "work_of_adhesion_J_per_m2": 1.15, "work_to_part_J_per_m2": 2.02, "work_to_part_before_sides_relax_J_per_m2": 2.85, "work_to_part_by_PET_MAD_J_per_m2": 1.74, "given_back_as_sides_relax_J_per_m2": {"film": 0.74, "ceramic": 0.1}, "contact_angle_degrees": 0, "metal_surface_energy_J_per_m2": 0.58, "ceramic_surface_energy_mean_of_both_faces_J_per_m2": 2.83, "first_layer_above_highest_ceramic_atom_angstrom": 1.46, "first_layer_to_nearest_ceramic_atom": {"Zn–Co": {"least_angstrom": 2.37, "mean_angstrom": 2.64, "film_atoms": 16, "film_atoms_near_the_least": 12, "near_means_within_angstrom": 0.35}, "Zn–Si": {"least_angstrom": 2.55, "mean_angstrom": 2.72, "film_atoms": 16, "film_atoms_near_the_least": 14, "near_means_within_angstrom": 0.35}}, "in_the_top_angstrom_of_a_cell_of_the_bare_face": "1 Co and 3 Si", "area_angstrom2": 99.5, "film_principal_strains": [0.0237, 0.0237], "angle_as_laid_between_film_shortest_in_plane_bond_and_face_shortest_repeat_degrees": 30.0, "k_mesh": [3, 3, 1], "crystals": ["CoSi is indexed in P213, with a = 4.376 Å, as DFT relaxed it. It started from the Crystallography Open Database's entry 1010036, which PET-MAD relaxed first."], "structure_relaxed_by_PET_MAD": {"cell_angstrom": [[-9.282, -5.359, 0.0], [0.0, -10.718, 0.0], [0.0, 0.0, 29.55]], "elements": ["Co", "Co", "Co", "Si", "Si", "Si", "Si", "Si", "Si", "Si", "Si", "Si", "Co", "Co", "Co", "Co", "Co", "Co", "Co", "Co", "Co", "Si", "Si", "Si", "Co", "Co", "Co", "Si", "Si", "Si", "Si", "Si", "Si", "Si", "Si", "Si", "Co", "Co", "Co", "Co", "Co", "Co", "Co", "Co", "Co", "Si", "Si", "Si", "Co", "Co", "Co", "Si", "Si", "Si", "Si", "Si", "Si", "Si", "Si", "Si", "Co", "Co", "Co", "Co", "Co", "Co", "Co", "Co", "Co", "Si", "Si", "Si", "Co", "Co", "Co", "Si", "Si", "Si", "Si", "Si", "Si", "Si", "Si", "Si", "Co", "Co", "Co", "Co", "Co", "Co", "Co", "Co", "Co", "Si", "Si", "Si", "Zn", "Zn", "Zn", "Zn", "Zn", "Zn", "Zn", "Zn", "Zn", "Zn", "Zn", "Zn", "Zn", "Zn", "Zn", "Zn", "Zn", "Zn", "Zn", "Zn", "Zn", "Zn", "Zn", "Zn", "Zn", "Zn", "Zn", "Zn", "Zn", "Zn", "Zn", "Zn", "Zn", "Zn", "Zn", "Zn", "Zn", "Zn", "Zn", "Zn", "Zn", "Zn", "Zn", "Zn", "Zn", "Zn", "Zn", "Zn", "Zn", "Zn", "Zn", "Zn", "Zn", "Zn", "Zn", "Zn", "Zn", "Zn", "Zn", "Zn", "Zn", "Zn", "Zn", "Zn"], "positions_angstrom": [[0.039, -3.59, 15.27], [-6.189, -14.216, 15.266], [-3.105, -8.979, 15.35], [-2.458, -11.015, 14.606], [-8.668, -11.05, 14.643], [-5.561, -5.562, 14.592], [-2.09, -3.072, 14.633], [-8.29, -13.781, 14.603], [-5.205, -8.492, 14.582], [-4.67, -12.703, 14.604], [-1.612, -7.356, 14.701], [-7.809, -7.352, 14.58], [-0.678, -1.428, 13.821], [-6.87, -12.134, 13.784], [-3.787, -6.782, 13.928], [-7.081, -9.424, 13.81], [-3.976, -4.049, 13.805], [-0.895, -9.399, 13.837], [-1.519, -5.249, 13.837], [-7.696, -5.234, 13.831], [-4.601, -10.599, 13.799], [-0.002, -3.587, 13.022], [-6.18, -14.267, 13.014], [-3.088, -8.93, 13.055], [-3.083, -12.509, 12.772], [-0.01, -7.144, 12.782], [-6.177, -7.142, 12.783], [-2.502, -3.908, 12.088], [-8.696, -14.623, 12.098], [-5.6, -9.265, 12.079], [-5.215, -11.952, 12.077], [-2.134, -6.595, 12.119], [-8.311, -6.59, 12.092], [-1.543, -10.935, 12.097], [-7.751, -10.939, 12.077], [-4.633, -5.581, 12.112], [-0.656, -4.991, 11.31], [-6.838, -4.983, 11.313], [-3.739, -10.341, 11.306], [-0.892, -2.301, 11.31], [-7.091, -13.017, 11.295], [-3.983, -7.655, 11.334], [-7.728, -8.79, 11.302], [-4.633, -3.431, 11.302], [-1.546, -8.789, 11.322], [-3.09, -1.784, 10.478], [-0.004, -7.145, 10.482], [-6.183, -7.142, 10.483], [-6.188, -10.718, 10.261], [-3.094, -5.359, 10.261], [0.0, 0.0, 10.261], [-8.698, -7.464, 9.543], [-5.604, -12.823, 9.543], [-2.51, -7.464, 9.543], [-8.303, -10.171, 9.544], [-5.209, -4.812, 9.544], [-2.115, -10.171, 9.544], [-1.563, -3.802, 9.543], [-7.751, -14.52, 9.543], [-4.657, -9.161, 9.543], [-3.764, -3.172, 8.772], [-0.67, -8.531, 8.772], [-6.858, -8.531, 8.772], [-3.959, -11.231, 8.772], [-0.865, -5.872, 8.772], [-7.053, -5.872, 8.772], [-1.558, -1.675, 8.772], [-7.746, -12.393, 8.772], [-4.652, -7.034, 8.772], [-6.188, -10.718, 8.02], [-3.094, -5.359, 8.02], [-9.282, -5.359, 8.02], [-9.282, -8.932, 7.8], [-6.188, -3.573, 7.8], [-3.094, -8.932, 7.8], [-2.543, -11.051, 6.868], [-8.731, -11.051, 6.868], [-5.637, -5.692, 6.868], [-2.11, -2.99, 6.869], [-8.298, -13.708, 6.869], [-5.204, -8.349, 6.869], [-4.628, -12.755, 6.868], [-1.534, -7.396, 6.868], [-7.722, -7.396, 6.868], [-0.607, -1.396, 6.369], [-6.795, -12.114, 6.369], [-3.701, -6.755, 6.369], [-7.093, -9.494, 6.369], [-3.999, -4.135, 6.369], [-0.905, -9.494, 6.369], [-1.581, -5.187, 6.368], [-7.769, -5.187, 6.368], [-4.675, -10.546, 6.368], [-9.282, -8.932, 5.5], [-6.188, -3.573, 5.5], [-3.093, -8.932, 5.5], [-12.195, -21.273, 15.87], [-12.13, -18.971, 17.185], [-12.088, -16.237, 17.167], [-11.696, -24.046, 17.439], [-9.694, -19.825, 17.625], [-9.865, -17.51, 16.368], [-9.945, -14.862, 16.296], [-9.772, -22.283, 16.948], [-7.299, -19.231, 16.824], [-7.484, -16.077, 16.373], [-7.658, -13.236, 17.045], [-6.315, -21.494, 15.743], [-13.868, -23.072, 16.547], [-14.346, -20.567, 17.227], [-14.48, -17.916, 17.15], [-14.161, -25.518, 17.272], [-11.142, -22.719, 19.423], [-11.302, -20.154, 19.495], [-10.984, -17.567, 19.22], [-11.137, -14.916, 19.484], [-8.814, -21.464, 19.373], [-8.552, -18.442, 19.478], [-8.935, -16.026, 18.48], [-8.965, -13.478, 19.257], [-6.572, -20.122, 19.309], [-6.393, -17.364, 18.514], [-6.715, -14.888, 19.422], [-6.632, -12.119, 19.307], [-13.499, -24.161, 19.453], [-13.542, -21.566, 19.459], [-13.631, -18.892, 19.409], [-13.518, -16.225, 19.378], [-11.957, -21.51, 21.68], [-11.957, -18.831, 21.68], [-11.957, -16.151, 21.68], [-11.957, -24.19, 21.68], [-9.637, -20.17, 21.68], [-9.637, -17.491, 21.68], [-9.637, -14.811, 21.68], [-9.637, -22.85, 21.68], [-7.316, -18.831, 21.68], [-7.316, -16.151, 21.68], [-7.316, -13.472, 21.68], [-7.316, -21.51, 21.68], [-14.278, -22.85, 21.68], [-14.278, -20.17, 21.68], [-14.278, -17.491, 21.68], [-14.278, -25.53, 21.68], [-11.184, -22.85, 24.05], [-11.184, -20.17, 24.05], [-11.184, -17.491, 24.05], [-11.184, -14.811, 24.05], [-8.863, -21.51, 24.05], [-8.863, -18.831, 24.05], [-8.863, -16.151, 24.05], [-8.863, -13.472, 24.05], [-6.543, -20.17, 24.05], [-6.543, -17.491, 24.05], [-6.543, -14.811, 24.05], [-6.543, -12.132, 24.05], [-13.504, -24.19, 24.05], [-13.504, -21.51, 24.05], [-13.504, -18.831, 24.05], [-13.504, -16.151, 24.05]]}, "structure_relaxed_by_DFT": {"cell_angstrom": [[-9.282, -5.359, 0.0], [0.0, -10.718, 0.0], [0.0, 0.0, 29.55]], "elements": ["Co", "Co", "Co", "Si", "Si", "Si", "Si", "Si", "Si", "Si", "Si", "Si", "Co", "Co", "Co", "Co", "Co", "Co", "Co", "Co", "Co", "Si", "Si", "Si", "Co", "Co", "Co", "Si", "Si", "Si", "Si", "Si", "Si", "Si", "Si", "Si", "Co", "Co", "Co", "Co", "Co", "Co", "Co", "Co", "Co", "Si", "Si", "Si", "Co", "Co", "Co", "Si", "Si", "Si", "Si", "Si", "Si", "Si", "Si", "Si", "Co", "Co", "Co", "Co", "Co", "Co", "Co", "Co", "Co", "Si", "Si", "Si", "Co", "Co", "Co", "Si", "Si", "Si", "Si", "Si", "Si", "Si", "Si", "Si", "Co", "Co", "Co", "Co", "Co", "Co", "Co", "Co", "Co", "Si", "Si", "Si", "Zn", "Zn", "Zn", "Zn", "Zn", "Zn", "Zn", "Zn", "Zn", "Zn", "Zn", "Zn", "Zn", "Zn", "Zn", "Zn", "Zn", "Zn", "Zn", "Zn", "Zn", "Zn", "Zn", "Zn", "Zn", "Zn", "Zn", "Zn", "Zn", "Zn", "Zn", "Zn", "Zn", "Zn", "Zn", "Zn", "Zn", "Zn", "Zn", "Zn", "Zn", "Zn", "Zn", "Zn", "Zn", "Zn", "Zn", "Zn", "Zn", "Zn", "Zn", "Zn", "Zn", "Zn", "Zn", "Zn", "Zn", "Zn", "Zn", "Zn", "Zn", "Zn", "Zn", "Zn"], "positions_angstrom": [[0.053, -3.58, 15.255], [-6.189, -14.22, 15.261], [-3.115, -8.995, 15.338], [-2.449, -11.005, 14.584], [-8.682, -11.037, 14.635], [-5.56, -5.553, 14.576], [-2.081, -3.09, 14.637], [-8.285, -13.789, 14.598], [-5.194, -8.5, 14.557], [-4.682, -12.715, 14.588], [-1.626, -7.36, 14.724], [-7.824, -7.343, 14.544], [-0.678, -1.44, 13.812], [-6.874, -12.135, 13.791], [-3.795, -6.789, 13.928], [-7.084, -9.42, 13.806], [-3.984, -4.049, 13.805], [-0.905, -9.387, 13.841], [-1.526, -5.246, 13.845], [-7.687, -5.221, 13.815], [-4.598, -10.602, 13.797], [-0.007, -3.584, 13.008], [-6.184, -14.268, 13.002], [-3.086, -8.931, 13.043], [-3.085, -12.51, 12.779], [-0.014, -7.139, 12.793], [-6.175, -7.144, 12.778], [-2.505, -3.911, 12.083], [-8.703, -14.623, 12.094], [-5.604, -9.271, 12.066], [-5.218, -11.949, 12.068], [-2.139, -6.592, 12.117], [-8.314, -6.582, 12.077], [-1.538, -10.935, 12.09], [-7.747, -10.938, 12.072], [-4.629, -5.581, 12.099], [-0.653, -4.996, 11.309], [-6.834, -4.985, 11.305], [-3.734, -10.348, 11.303], [-0.901, -2.304, 11.303], [-7.099, -13.016, 11.295], [-3.988, -7.661, 11.33], [-7.728, -8.784, 11.298], [-4.632, -3.423, 11.3], [-1.546, -8.782, 11.318], [-3.09, -1.785, 10.484], [-0.006, -7.146, 10.49], [-6.184, -7.143, 10.487], [-6.188, -10.718, 10.261], [-3.094, -5.359, 10.261], [0.0, 0.0, 10.261], [-8.698, -7.464, 9.543], [-5.604, -12.823, 9.543], [-2.51, -7.464, 9.543], [-8.303, -10.171, 9.544], [-5.209, -4.812, 9.544], [-2.115, -10.171, 9.544], [-1.563, -3.802, 9.543], [-7.751, -14.52, 9.543], [-4.657, -9.161, 9.543], [-3.764, -3.172, 8.772], [-0.67, -8.531, 8.772], [-6.858, -8.531, 8.772], [-3.959, -11.231, 8.772], [-0.865, -5.872, 8.772], [-7.053, -5.872, 8.772], [-1.558, -1.675, 8.772], [-7.746, -12.393, 8.772], [-4.652, -7.034, 8.772], [-6.188, -10.718, 8.02], [-3.094, -5.359, 8.02], [-9.282, -5.359, 8.02], [-9.282, -8.932, 7.8], [-6.188, -3.573, 7.8], [-3.094, -8.932, 7.8], [-2.543, -11.051, 6.868], [-8.731, -11.051, 6.868], [-5.637, -5.692, 6.868], [-2.11, -2.99, 6.869], [-8.298, -13.708, 6.869], [-5.204, -8.349, 6.869], [-4.628, -12.755, 6.868], [-1.534, -7.396, 6.868], [-7.722, -7.396, 6.868], [-0.607, -1.396, 6.369], [-6.795, -12.114, 6.369], [-3.701, -6.755, 6.369], [-7.093, -9.494, 6.369], [-3.999, -4.135, 6.369], [-0.905, -9.494, 6.369], [-1.581, -5.187, 6.368], [-7.769, -5.187, 6.368], [-4.675, -10.546, 6.368], [-9.282, -8.932, 5.5], [-6.188, -3.573, 5.5], [-3.093, -8.932, 5.5], [-12.256, -21.329, 15.846], [-12.094, -19.019, 17.164], [-12.13, -16.304, 17.112], [-11.737, -23.978, 17.365], [-9.625, -19.874, 17.584], [-9.89, -17.526, 16.367], [-9.956, -14.866, 16.305], [-9.742, -22.336, 16.935], [-7.231, -19.168, 16.76], [-7.48, -16.1, 16.356], [-7.626, -13.258, 17.04], [-6.318, -21.49, 15.718], [-14.013, -23.09, 16.582], [-14.343, -20.527, 17.225], [-14.444, -17.878, 17.126], [-14.15, -25.561, 17.254], [-11.158, -22.783, 19.42], [-11.241, -20.175, 19.465], [-11.017, -17.546, 19.21], [-11.15, -14.874, 19.422], [-8.843, -21.494, 19.364], [-8.618, -18.483, 19.481], [-8.935, -16.027, 18.467], [-8.945, -13.488, 19.251], [-6.606, -20.109, 19.254], [-6.462, -17.33, 18.589], [-6.681, -14.847, 19.426], [-6.624, -12.114, 19.286], [-13.515, -24.16, 19.403], [-13.532, -21.565, 19.424], [-13.566, -18.882, 19.382], [-13.509, -16.204, 19.372], [-11.965, -21.513, 21.666], [-11.965, -18.833, 21.666], [-11.965, -16.154, 21.666], [-11.965, -24.192, 21.666], [-9.644, -20.173, 21.666], [-9.644, -17.494, 21.666], [-9.644, -14.814, 21.666], [-9.644, -22.853, 21.666], [-7.324, -18.833, 21.666], [-7.324, -16.154, 21.666], [-7.324, -13.474, 21.666], [-7.324, -21.513, 21.666], [-14.286, -22.853, 21.666], [-14.286, -20.173, 21.666], [-14.286, -17.494, 21.666], [-14.286, -25.532, 21.666], [-11.192, -22.853, 24.036], [-11.192, -20.173, 24.036], [-11.192, -17.494, 24.036], [-11.192, -14.814, 24.036], [-8.871, -21.513, 24.036], [-8.871, -18.833, 24.036], [-8.871, -16.154, 24.036], [-8.871, -13.474, 24.036], [-6.55, -20.173, 24.036], [-6.55, -17.494, 24.036], [-6.55, -14.814, 24.036], [-6.55, -12.134, 24.036], [-13.512, -24.192, 24.036], [-13.512, -21.513, 24.036], [-13.512, -18.833, 24.036], [-13.512, -16.154, 24.036]]}, "work_of_adhesion_is_capped": "The calculated work to part is larger than the metal's own work of cohesion, so the work of adhesion is the latter. The work to part is the interface's, and a margin of under about 0.1 J/m² doesn't settle which would break first.", "notes_on_the_results": {"warnings": ["The first layer has been pulled out of shape. For 2 of its 16 Zn, the nearest atom of the film's other layers is 3.81 Å away, against 2.83 Å as it was laid. Parting the film just behind that layer wasn't calculated.", "The ceramic's top, from which the height is taken, is at its highest Co, and 0.22 Å above the bare face's. Of the atoms in its outer 1 Å, 3 of 3 Co have risen by 0.14 to 0.22 Å and 1 of 9 Si has risen by 0.10 Å. The rest have kept their heights within 0.1 Å."]}, "run_times": ["search of a film's placings with PET-MAD (160 atoms): 164 s on 16 vCPUs (AMD EPYC).", "r²SCAN+rVV10 relaxation of a slab, 5 runs (64 to 160 atoms): 80 to 1,608 s each on 16 vCPUs (AMD EPYC, Intel Xeon)."]}